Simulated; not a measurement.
{"series": "Short-range repulsion between Be and another atom", "what_changes": "the other atom's element", "about": "These values are gathered from the members' own records, and the series may have further members that aren't given here. A pair of members is compared in the methods that have both. The methods disagree on it if two put it in opposite orders, each by more than any stated margin, and it's otherwise too close to tell if one is within that margin. Signs are counted likewise. A percentage is null where the mean size is within the margin. Agreement between methods doesn't show that they're right.", "quantities": [{"quantity": "the closest approach at 10 eV, in Å", "methods_and_checks": [{"for": ["He", "Li", "Be", "B", "C", "N", "O", "F", "Ne", "Na", "Mg", "Al", "Si", "P", "S", "Cl", "Ar", "K", "Ca", "Sc", "Ti", "V", "Cr", "Mn", "Fe", "Co", "Ni", "Cu", "Zn", "Ga", "Ge", "As", "Se", "Br", "Kr", "Rb", "Sr", "Y", "Zr", "Nb", "Mo", "Ru", "Rh", "Pd", "Ag", "Cd", "In", "Sn", "Sb", "Te", "I", "Xe", "Cs", "Ba", "La", "Lu", "Hf", "Ta", "W", "Re", "Os", "Ir", "Pt", "Au", "Hg", "Tl", "Pb", "Bi"], "about": "All-electron calculations in PySCF, spin-unrestricted, with scalar relativity (spin-free X2C), Gaussian nuclei, density fitting and no spin–orbit coupling. The basis is Dyall's uncontracted all-electron triple-zeta one, to which we added even-tempered diffuse functions, and d and f functions in its gaps. It has no counterpoise correction. Of the functionals, r²SCAN is the main one, and only ωB97M-V has a term for dispersion. At each distance r²SCAN searched the spins and the numbers of filled σ, π, δ and φ orbitals, in the like double-zeta basis, with real orbitals and the symmetry C2v. It moved one electron at a time, tried the neighbouring distances' configurations and orbitals, and tried opposite spins on the two atoms. The other methods ranked up to twelve of its configurations within 2 eV of its lowest, in that basis. Its own lowest few and each of theirs were then run in the triple-zeta basis, where each method gives its lowest. They all start from r²SCAN's orbitals, so they can miss a state that it puts higher or lacks, as where Hartree–Fock would part the two spins further, or slide into another of the same symmetry. No solution's stability was tested, so one may be a saddle point, and too high. For each free atom, up to eight within 2 eV were run in every method. A d-block atom was also run from every high-spin filling of its s and d orbitals, and of their hybrids. Under about 100 eV, Hartree–Fock then made a like search of its own for the pair, and gives the lower of its two results. MP2 and CCSD(T) weren't run on that search's states. The turning point of a head-on collision with that energy in the centre-of-mass frame, by interpolating each method's energies. MP2 and CCSD(T) freeze the inner shells of heavy pairs. Hartree–Fock has no correlation, so it's also tallied apart. Pairs of noble gases missed our check against 26 curves of 14 pairs, which were fitted to the scattering of fast beams between 1954 and 1974, and mostly come from one review (Leonas, Sov. Phys. Usp. 15, 266 (1973)). At the middles of those curves, from 0.4 to 78 eV, r²SCAN's closest approach is off by a mean 5.4% (the mark was 5%, the signed mean is +3.7% and the worst 13%), CCSD(T)'s by 5.4% and the ZBL formula's by 9.7%. In its changes between pairs, of a mean 0.61 Å, r²SCAN is off by 21% (the mark was a third), with the right sign in 219 of the 222 over 0.1 Å. Other pairs are unchecked."}, {"for": ["Tc"], "about": "All-electron calculations in PySCF, spin-unrestricted, with scalar relativity (spin-free X2C), Gaussian nuclei, density fitting and no spin–orbit coupling. The basis is Dyall's uncontracted all-electron triple-zeta one, to which we added even-tempered diffuse functions, and d and f functions in its gaps. It has no counterpoise correction. Of the functionals, r²SCAN is the main one, and only ωB97M-V has a term for dispersion. At each distance r²SCAN searched the spins and the numbers of filled σ, π, δ and φ orbitals, in the like double-zeta basis, with real orbitals and the symmetry C2v. It moved one electron at a time, tried the neighbouring distances' configurations and orbitals, and tried opposite spins on the two atoms. The other methods ranked up to twelve of its configurations within 2 eV of its lowest, in that basis. Its own lowest few and each of theirs were then run in the triple-zeta basis, where each method gives its lowest. They all start from r²SCAN's orbitals, so they can miss a state that it puts higher or lacks, as where Hartree–Fock would part the two spins further, or slide into another of the same symmetry. No solution's stability was tested, so one may be a saddle point, and too high. For each free atom, up to eight within 2 eV were run in every method. A d-block atom was also run from every high-spin filling of its s and d orbitals, and of their hybrids. Under about 100 eV, Hartree–Fock then made a like search of its own for the pair, and gives the lower of its two results. MP2 and CCSD(T) weren't run on that search's states. Since r²SCAN doesn't keep Tc's d⁵s², every method, with MP2 and CCSD(T), was also run under about 15 eV from the free atoms' Hartree–Fock orbitals, with Tc in that state and any spins opposed, and gives its lowest result. The turning point of a head-on collision with that energy in the centre-of-mass frame, by interpolating each method's energies. MP2 and CCSD(T) freeze the inner shells of heavy pairs. Hartree–Fock has no correlation, so it's also tallied apart. Pairs of noble gases missed our check against 26 curves of 14 pairs, which were fitted to the scattering of fast beams between 1954 and 1974, and mostly come from one review (Leonas, Sov. Phys. Usp. 15, 266 (1973)). At the middles of those curves, from 0.4 to 78 eV, r²SCAN's closest approach is off by a mean 5.4% (the mark was 5%, the signed mean is +3.7% and the worst 13%), CCSD(T)'s by 5.4% and the ZBL formula's by 9.7%. In its changes between pairs, of a mean 0.61 Å, r²SCAN is off by 21% (the mark was a third), with the right sign in 219 of the 222 over 0.1 Å. Other pairs are unchecked."}], "members": [{"member": "He", "r²SCAN": 0.789, "LDA": 0.783, "PBE0": 0.79, "ωB97M-V": 0.791, "Hartree–Fock": 0.784, "MP2": 0.791, "CCSD(T)": 0.788}, {"member": "Li", "r²SCAN": 0.933, "LDA": 0.926, "PBE0": 0.944, "ωB97M-V": 0.968, "Hartree–Fock": 0.938, "MP2": 0.949, "CCSD(T)": 0.964}, {"member": "Be", "r²SCAN": 1.045, "LDA": 1.037, "PBE0": 1.054, "ωB97M-V": 1.069, "Hartree–Fock": 1.068, "MP2": 1.065, "CCSD(T)": 1.077}, {"member": "B", "r²SCAN": 1.008, "LDA": 0.992, "PBE0": 1.009, "ωB97M-V": 1.015, "Hartree–Fock": 1.037, "MP2": 1.017, "CCSD(T)": 1.026}, {"member": "C", "r²SCAN": 0.952, "LDA": 0.926, "PBE0": 0.949, "ωB97M-V": 0.947, "Hartree–Fock": 0.989, "MP2": 0.951, "CCSD(T)": 0.958}, {"member": "N", "r²SCAN": 0.913, "LDA": 0.896, "PBE0": 0.912, "ωB97M-V": 0.915, "Hartree–Fock": 0.951, "MP2": 0.917, "CCSD(T)": 0.924}, {"member": "O", "r²SCAN": 0.862, "LDA": 0.844, "PBE0": 0.863, "ωB97M-V": 0.863, "Hartree–Fock": 0.892, "MP2": 0.862, "CCSD(T)": 0.869}, {"member": "F", "r²SCAN": 0.848, "LDA": 0.837, "PBE0": 0.849, "ωB97M-V": 0.851, "Hartree–Fock": 0.86, "MP2": 0.847, "CCSD(T)": 0.853}, {"member": "Ne", "r²SCAN": 0.982, "LDA": 0.969, "PBE0": 0.982, "ωB97M-V": 0.984, "Hartree–Fock": 0.988, "MP2": 0.985, "CCSD(T)": 0.987}, {"member": "Na", "r²SCAN": 1.143, "LDA": 1.126, "PBE0": 1.147, "ωB97M-V": 1.156, "Hartree–Fock": 1.175, "MP2": 1.157, "CCSD(T)": 1.155}, {"member": "Mg", "r²SCAN": 1.262, "LDA": 1.257, "PBE0": 1.275, "ωB97M-V": 1.301, "Hartree–Fock": 1.282, "MP2": 1.299, "CCSD(T)": 1.299}, {"member": "Al", "r²SCAN": 1.244, "LDA": 1.234, "PBE0": 1.251, "ωB97M-V": 1.268, "Hartree–Fock": 1.272, "MP2": 1.257, "CCSD(T)": 1.266}, {"member": "Si", "r²SCAN": 1.222, "LDA": 1.204, "PBE0": 1.226, "ωB97M-V": 1.231, "Hartree–Fock": 1.257, "MP2": 1.234, "CCSD(T)": 1.238}, {"member": "P", "r²SCAN": 1.188, "LDA": 1.167, "PBE0": 1.188, "ωB97M-V": 1.189, "Hartree–Fock": 1.231, "MP2": 1.197, "CCSD(T)": 1.202}, {"member": "S", "r²SCAN": 1.13, "LDA": 1.114, "PBE0": 1.131, "ωB97M-V": 1.131, "Hartree–Fock": 1.161, "MP2": 1.131, "CCSD(T)": 1.137}, {"member": "Cl", "r²SCAN": 1.126, "LDA": 1.114, "PBE0": 1.127, "ωB97M-V": 1.131, "Hartree–Fock": 1.144, "MP2": 1.126, "CCSD(T)": 1.133}, {"member": "Ar", "r²SCAN": 1.263, "LDA": 1.241, "PBE0": 1.26, "ωB97M-V": 1.263, "Hartree–Fock": 1.282, "MP2": 1.261, "CCSD(T)": 1.265}, {"member": "K", "r²SCAN": 1.304, "LDA": 1.289, "PBE0": 1.315, "ωB97M-V": 1.326, "Hartree–Fock": 1.345, "MP2": 1.335, "CCSD(T)": 1.335}, {"member": "Ca", "r²SCAN": 1.268, "LDA": 1.252, "PBE0": 1.286, "ωB97M-V": 1.306, "Hartree–Fock": 1.337, "MP2": 1.332, "CCSD(T)": 1.332}, {"member": "Sc", "r²SCAN": 1.197, "LDA": 1.166, "PBE0": 1.204, "ωB97M-V": 1.215, "Hartree–Fock": 1.281, "MP2": 1.233, "CCSD(T)": 1.234}, {"member": "Ti", "r²SCAN": 1.15, "LDA": 1.103, "PBE0": 1.146, "ωB97M-V": 1.151, "Hartree–Fock": 1.256, "MP2": 1.148, "CCSD(T)": 1.164}, {"member": "V", "r²SCAN": 1.147, "LDA": 1.103, "PBE0": 1.15, "ωB97M-V": 1.145, "Hartree–Fock": 1.254, "MP2": 1.157, "CCSD(T)": 1.161}, {"member": "Cr", "r²SCAN": 1.17, "LDA": 1.121, "PBE0": 1.176, "ωB97M-V": 1.169, "Hartree–Fock": 1.259, "MP2": 1.184, "CCSD(T)": 1.182}, {"member": "Mn", "r²SCAN": 1.125, "LDA": 1.086, "PBE0": 1.139, "ωB97M-V": 1.15, "Hartree–Fock": 1.268, "MP2": 1.17, "CCSD(T)": 1.168}, {"member": "Fe", "r²SCAN": 1.096, "LDA": 1.059, "PBE0": 1.111, "ωB97M-V": 1.119, "Hartree–Fock": 1.23, "MP2": 1.103, "CCSD(T)": 1.127}, {"member": "Co", "r²SCAN": 1.078, "LDA": 1.041, "PBE0": 1.088, "ωB97M-V": 1.094, "Hartree–Fock": 1.216, "MP2": 1.069, "CCSD(T)": 1.096}, {"member": "Ni", "r²SCAN": 1.059, "LDA": 1.029, "PBE0": 1.067, "ωB97M-V": 1.071, "Hartree–Fock": 1.2, "MP2": 1.038, "CCSD(T)": 1.068}, {"member": "Cu", "r²SCAN": 1.118, "LDA": 1.104, "PBE0": 1.129, "ωB97M-V": 1.134, "Hartree–Fock": 1.169, "MP2": 1.131, "CCSD(T)": 1.134}, {"member": "Zn", "r²SCAN": 1.246, "LDA": 1.238, "PBE0": 1.26, "ωB97M-V": 1.273, "Hartree–Fock": 1.286, "MP2": 1.263, "CCSD(T)": 1.276}, {"member": "Ga", "r²SCAN": 1.244, "LDA": 1.234, "PBE0": 1.256, "ωB97M-V": 1.27, "Hartree–Fock": 1.28, "MP2": 1.256, "CCSD(T)": 1.269}, {"member": "Ge", "r²SCAN": 1.254, "LDA": 1.239, "PBE0": 1.262, "ωB97M-V": 1.271, "Hartree–Fock": 1.298, "MP2": 1.267, "CCSD(T)": 1.275}, {"member": "As", "r²SCAN": 1.251, "LDA": 1.226, "PBE0": 1.254, "ωB97M-V": 1.257, "Hartree–Fock": 1.301, "MP2": 1.26, "CCSD(T)": 1.267}, {"member": "Se", "r²SCAN": 1.209, "LDA": 1.191, "PBE0": 1.211, "ωB97M-V": 1.214, "Hartree–Fock": 1.245, "MP2": 1.21, "CCSD(T)": 1.218}, {"member": "Br", "r²SCAN": 1.224, "LDA": 1.211, "PBE0": 1.226, "ωB97M-V": 1.232, "Hartree–Fock": 1.245, "MP2": 1.224, "CCSD(T)": 1.233}, {"member": "Kr", "r²SCAN": 1.374, "LDA": 1.349, "PBE0": 1.372, "ωB97M-V": 1.375, "Hartree–Fock": 1.398, "MP2": 1.371, "CCSD(T)": 1.376}, {"member": "Rb", "r²SCAN": 1.411, "LDA": 1.4, "PBE0": 1.42, "ωB97M-V": 1.436, "Hartree–Fock": 1.446, "MP2": 1.436, "CCSD(T)": 1.441}, {"member": "Sr", "r²SCAN": 1.395, "LDA": 1.383, "PBE0": 1.408, "ωB97M-V": 1.432, "Hartree–Fock": 1.441, "MP2": 1.443, "CCSD(T)": 1.443}, {"member": "Y", "r²SCAN": 1.332, "LDA": 1.304, "PBE0": 1.333, "ωB97M-V": 1.346, "Hartree–Fock": 1.385, "MP2": 1.358, "CCSD(T)": 1.358}, {"member": "Zr", "r²SCAN": 1.274, "LDA": 1.231, "PBE0": 1.265, "ωB97M-V": 1.27, "Hartree–Fock": 1.333, "MP2": 1.27, "CCSD(T)": 1.282}, {"member": "Nb", "r²SCAN": 1.267, "LDA": 1.227, "PBE0": 1.265, "ωB97M-V": 1.261, "Hartree–Fock": 1.344, "MP2": 1.268, "CCSD(T)": 1.268}, {"member": "Mo", "r²SCAN": 1.278, "LDA": 1.232, "PBE0": 1.276, "ωB97M-V": 1.271, "Hartree–Fock": 1.359, "MP2": 1.283, "CCSD(T)": 1.282}, {"member": "Tc", "r²SCAN": 1.217, "LDA": 1.187, "PBE0": 1.217, "ωB97M-V": 1.223, "Hartree–Fock": 1.284, "MP2": 1.229, "CCSD(T)": 1.237}, {"member": "Ru", "r²SCAN": 1.196, "LDA": 1.165, "PBE0": 1.201, "ωB97M-V": 1.2, "Hartree–Fock": 1.256, "MP2": 1.201, "CCSD(T)": 1.208}, {"member": "Rh", "r²SCAN": 1.177, "LDA": 1.145, "PBE0": 1.18, "ωB97M-V": 1.18, "Hartree–Fock": 1.23, "MP2": 1.169, "CCSD(T)": 1.187}, {"member": "Pd", "r²SCAN": 1.171, "LDA": 1.157, "PBE0": 1.179, "ωB97M-V": 1.186, "Hartree–Fock": 1.205, "MP2": 1.177, "CCSD(T)": 1.181}, {"member": "Ag", "r²SCAN": 1.245, "LDA": 1.228, "PBE0": 1.253, "ωB97M-V": 1.258, "Hartree–Fock": 1.284, "MP2": 1.248, "CCSD(T)": 1.256}, {"member": "Cd", "r²SCAN": 1.359, "LDA": 1.348, "PBE0": 1.37, "ωB97M-V": 1.382, "Hartree–Fock": 1.393, "MP2": 1.37, "CCSD(T)": 1.384}, {"member": "In", "r²SCAN": 1.361, "LDA": 1.349, "PBE0": 1.371, "ωB97M-V": 1.385, "Hartree–Fock": 1.396, "MP2": 1.367, "CCSD(T)": 1.382}, {"member": "Sn", "r²SCAN": 1.379, "LDA": 1.361, "PBE0": 1.387, "ωB97M-V": 1.396, "Hartree–Fock": 1.425, "MP2": 1.388, "CCSD(T)": 1.397}, {"member": "Sb", "r²SCAN": 1.387, "LDA": 1.358, "PBE0": 1.389, "ωB97M-V": 1.392, "Hartree–Fock": 1.44, "MP2": 1.393, "CCSD(T)": 1.4}, {"member": "Te", "r²SCAN": 1.345, "LDA": 1.323, "PBE0": 1.346, "ωB97M-V": 1.351, "Hartree–Fock": 1.386, "MP2": 1.342, "CCSD(T)": 1.352}, {"member": "I", "r²SCAN": 1.372, "LDA": 1.356, "PBE0": 1.373, "ωB97M-V": 1.381, "Hartree–Fock": 1.397, "MP2": 1.369, "CCSD(T)": 1.38}, {"member": "Xe", "r²SCAN": 1.528, "LDA": 1.498, "PBE0": 1.524, "ωB97M-V": 1.528, "Hartree–Fock": 1.55, "MP2": 1.52, "CCSD(T)": 1.526}, {"member": "Cs", "r²SCAN": 1.512, "LDA": 1.502, "PBE0": 1.519, "ωB97M-V": 1.539, "Hartree–Fock": 1.551, "MP2": 1.534, "CCSD(T)": 1.545}, {"member": "Ba", "r²SCAN": 1.479, "LDA": 1.468, "PBE0": 1.491, "ωB97M-V": 1.511, "Hartree–Fock": 1.526, "MP2": 1.523, "CCSD(T)": 1.521}, {"member": "La", "r²SCAN": 1.4, "LDA": 1.369, "PBE0": 1.401, "ωB97M-V": 1.408, "Hartree–Fock": 1.473, "MP2": 1.427, "CCSD(T)": 1.433}, {"member": "Lu", "r²SCAN": 1.332, "LDA": 1.308, "PBE0": 1.343, "ωB97M-V": 1.357, "Hartree–Fock": 1.392, "MP2": 1.354, "CCSD(T)": 1.362}, {"member": "Hf", "r²SCAN": 1.291, "LDA": 1.258, "PBE0": 1.295, "ωB97M-V": 1.303, "Hartree–Fock": 1.362, "MP2": 1.286, "CCSD(T)": 1.311}, {"member": "Ta", "r²SCAN": 1.289, "LDA": 1.258, "PBE0": 1.295, "ωB97M-V": 1.304, "Hartree–Fock": 1.363, "MP2": 1.295, "CCSD(T)": 1.312}, {"member": "W", "r²SCAN": 1.297, "LDA": 1.261, "PBE0": 1.301, "ωB97M-V": 1.298, "Hartree–Fock": 1.38, "MP2": 1.302, "CCSD(T)": 1.303}, {"member": "Re", "r²SCAN": 1.272, "LDA": 1.248, "PBE0": 1.28, "ωB97M-V": 1.293, "Hartree–Fock": 1.346, "MP2": 1.288, "CCSD(T)": 1.297}, {"member": "Os", "r²SCAN": 1.248, "LDA": 1.222, "PBE0": 1.252, "ωB97M-V": 1.26, "Hartree–Fock": 1.308, "MP2": 1.253, "CCSD(T)": 1.263}, {"member": "Ir", "r²SCAN": 1.228, "LDA": 1.203, "PBE0": 1.231, "ωB97M-V": 1.236, "Hartree–Fock": 1.277, "MP2": 1.226, "CCSD(T)": 1.238}, {"member": "Pt", "r²SCAN": 1.209, "LDA": 1.19, "PBE0": 1.214, "ωB97M-V": 1.219, "Hartree–Fock": 1.253, "MP2": 1.202, "CCSD(T)": 1.214}, {"member": "Au", "r²SCAN": 1.262, "LDA": 1.249, "PBE0": 1.271, "ωB97M-V": 1.278, "Hartree–Fock": 1.3, "MP2": 1.27, "CCSD(T)": 1.28}, {"member": "Hg", "r²SCAN": 1.385, "LDA": 1.371, "PBE0": 1.395, "ωB97M-V": 1.4, "Hartree–Fock": 1.413, "MP2": 1.399, "CCSD(T)": 1.406}, {"member": "Tl", "r²SCAN": 1.391, "LDA": 1.379, "PBE0": 1.401, "ωB97M-V": 1.413, "Hartree–Fock": 1.422, "MP2": 1.401, "CCSD(T)": 1.416}, {"member": "Pb", "r²SCAN": 1.414, "LDA": 1.394, "PBE0": 1.419, "ωB97M-V": 1.426, "Hartree–Fock": 1.454, "MP2": 1.426, "CCSD(T)": 1.43}, {"member": "Bi", "r²SCAN": 1.43, "LDA": 1.4, "PBE0": 1.431, "ωB97M-V": 1.435, "Hartree–Fock": 1.484, "MP2": 1.438, "CCSD(T)": 1.445}], "agreement": {"margin": 0.005, "all methods but Hartree–Fock": {"on_each_member's_sign": {"agree": 69, "disagree": 0}, "on_each_pair's_order": {"agree": 2184, "disagree": 63, "too_close_to_tell": 99}}, "all methods": {"on_each_member's_sign": {"agree": 69, "disagree": 0}, "on_each_pair's_order": {"agree": 2086, "disagree": 144, "too_close_to_tell": 116}}, "LDA against r²SCAN": {"on_each_member's_sign": {"agree": 69, "disagree": 0}, "on_each_pair's_order": {"agree": 2227, "disagree": 29, "too_close_to_tell": 90}, "mean_difference": -0.022, "mean_absolute_difference_as_percent_of_the_mean_size": 1.8, "mean_absolute_difference_in_changes_between_members_as_percent_of_their_mean_size": 7.2}, "PBE0 against r²SCAN": {"on_each_member's_sign": {"agree": 69, "disagree": 0}, "on_each_pair's_order": {"agree": 2263, "disagree": 4, "too_close_to_tell": 79}, "mean_difference": 0.00504, "mean_absolute_difference_as_percent_of_the_mean_size": 0.5, "mean_absolute_difference_in_changes_between_members_as_percent_of_their_mean_size": 3.6}, "ωB97M-V against r²SCAN": {"on_each_member's_sign": {"agree": 69, "disagree": 0}, "on_each_pair's_order": {"agree": 2227, "disagree": 26, "too_close_to_tell": 93}, "mean_difference": 0.0123, "mean_absolute_difference_as_percent_of_the_mean_size": 1.1, "mean_absolute_difference_in_changes_between_members_as_percent_of_their_mean_size": 7.5}, "MP2 against r²SCAN": {"on_each_member's_sign": {"agree": 69, "disagree": 0}, "on_each_pair's_order": {"agree": 2232, "disagree": 27, "too_close_to_tell": 87}, "mean_difference": 0.0101, "mean_absolute_difference_as_percent_of_the_mean_size": 1.0, "mean_absolute_difference_in_changes_between_members_as_percent_of_their_mean_size": 8.9}, "CCSD(T) against r²SCAN": {"on_each_member's_sign": {"agree": 69, "disagree": 0}, "on_each_pair's_order": {"agree": 2237, "disagree": 26, "too_close_to_tell": 83}, "mean_difference": 0.018, "mean_absolute_difference_as_percent_of_the_mean_size": 1.5, "mean_absolute_difference_in_changes_between_members_as_percent_of_their_mean_size": 8.0}, "Hartree–Fock against r²SCAN": {"on_each_member's_sign": {"agree": 69, "disagree": 0}, "on_each_pair's_order": {"agree": 2166, "disagree": 72, "too_close_to_tell": 108}, "mean_difference": 0.0504, "mean_absolute_difference_as_percent_of_the_mean_size": 4.1, "mean_absolute_difference_in_changes_between_members_as_percent_of_their_mean_size": 19.1}}}, {"quantity": "the closest approach at 100 eV, in Å", "methods_and_checks": [{"for": ["He", "Li", "Be", "B", "C", "N", "O", "F", "Ne", "Na", "Mg", "Al", "Si", "P", "S", "Cl", "Ar", "K", "Ca", "Sc", "Ti", "V", "Cr", "Mn", "Fe", "Co", "Ni", "Cu", "Zn", "Ga", "Ge", "As", "Se", "Br", "Kr", "Rb", "Sr", "Y", "Zr", "Nb", "Mo", "Ru", "Rh", "Pd", "Ag", "Cd", "In", "Sn", "Sb", "Te", "I", "Xe", "Cs", "Ba", "La", "Lu", "Hf", "Ta", "W", "Re", "Os", "Ir", "Pt", "Au", "Hg", "Tl", "Pb", "Bi"], "about": "All-electron calculations in PySCF, spin-unrestricted, with scalar relativity (spin-free X2C), Gaussian nuclei, density fitting and no spin–orbit coupling. The basis is Dyall's uncontracted all-electron triple-zeta one, to which we added even-tempered diffuse functions, and d and f functions in its gaps. It has no counterpoise correction. Of the functionals, r²SCAN is the main one, and only ωB97M-V has a term for dispersion. At each distance r²SCAN searched the spins and the numbers of filled σ, π, δ and φ orbitals, in the like double-zeta basis, with real orbitals and the symmetry C2v. It moved one electron at a time, tried the neighbouring distances' configurations and orbitals, and tried opposite spins on the two atoms. The other methods ranked up to twelve of its configurations within 2 eV of its lowest, in that basis. Its own lowest few and each of theirs were then run in the triple-zeta basis, where each method gives its lowest. They all start from r²SCAN's orbitals, so they can miss a state that it puts higher or lacks, as where Hartree–Fock would part the two spins further, or slide into another of the same symmetry. No solution's stability was tested, so one may be a saddle point, and too high. For each free atom, up to eight within 2 eV were run in every method. A d-block atom was also run from every high-spin filling of its s and d orbitals, and of their hybrids. Under about 100 eV, Hartree–Fock then made a like search of its own for the pair, and gives the lower of its two results. MP2 and CCSD(T) weren't run on that search's states. The turning point of a head-on collision with that energy in the centre-of-mass frame, by interpolating each method's energies. MP2 and CCSD(T) freeze the inner shells of heavy pairs. Hartree–Fock has no correlation, so it's also tallied apart. Pairs of noble gases missed our check against 26 curves of 14 pairs, which were fitted to the scattering of fast beams between 1954 and 1974, and mostly come from one review (Leonas, Sov. Phys. Usp. 15, 266 (1973)). At the middles of those curves, from 0.4 to 78 eV, r²SCAN's closest approach is off by a mean 5.4% (the mark was 5%, the signed mean is +3.7% and the worst 13%), CCSD(T)'s by 5.4% and the ZBL formula's by 9.7%. In its changes between pairs, of a mean 0.61 Å, r²SCAN is off by 21% (the mark was a third), with the right sign in 219 of the 222 over 0.1 Å. Other pairs are unchecked."}, {"for": ["Tc"], "about": "All-electron calculations in PySCF, spin-unrestricted, with scalar relativity (spin-free X2C), Gaussian nuclei, density fitting and no spin–orbit coupling. The basis is Dyall's uncontracted all-electron triple-zeta one, to which we added even-tempered diffuse functions, and d and f functions in its gaps. It has no counterpoise correction. Of the functionals, r²SCAN is the main one, and only ωB97M-V has a term for dispersion. At each distance r²SCAN searched the spins and the numbers of filled σ, π, δ and φ orbitals, in the like double-zeta basis, with real orbitals and the symmetry C2v. It moved one electron at a time, tried the neighbouring distances' configurations and orbitals, and tried opposite spins on the two atoms. The other methods ranked up to twelve of its configurations within 2 eV of its lowest, in that basis. Its own lowest few and each of theirs were then run in the triple-zeta basis, where each method gives its lowest. They all start from r²SCAN's orbitals, so they can miss a state that it puts higher or lacks, as where Hartree–Fock would part the two spins further, or slide into another of the same symmetry. No solution's stability was tested, so one may be a saddle point, and too high. For each free atom, up to eight within 2 eV were run in every method. A d-block atom was also run from every high-spin filling of its s and d orbitals, and of their hybrids. Under about 100 eV, Hartree–Fock then made a like search of its own for the pair, and gives the lower of its two results. MP2 and CCSD(T) weren't run on that search's states. Since r²SCAN doesn't keep Tc's d⁵s², every method, with MP2 and CCSD(T), was also run under about 15 eV from the free atoms' Hartree–Fock orbitals, with Tc in that state and any spins opposed, and gives its lowest result. The turning point of a head-on collision with that energy in the centre-of-mass frame, by interpolating each method's energies. MP2 and CCSD(T) freeze the inner shells of heavy pairs. Hartree–Fock has no correlation, so it's also tallied apart. Pairs of noble gases missed our check against 26 curves of 14 pairs, which were fitted to the scattering of fast beams between 1954 and 1974, and mostly come from one review (Leonas, Sov. Phys. Usp. 15, 266 (1973)). At the middles of those curves, from 0.4 to 78 eV, r²SCAN's closest approach is off by a mean 5.4% (the mark was 5%, the signed mean is +3.7% and the worst 13%), CCSD(T)'s by 5.4% and the ZBL formula's by 9.7%. In its changes between pairs, of a mean 0.61 Å, r²SCAN is off by 21% (the mark was a third), with the right sign in 219 of the 222 over 0.1 Å. Other pairs are unchecked."}], "members": [{"member": "He", "r²SCAN": 0.346, "LDA": 0.344, "PBE0": 0.346, "ωB97M-V": 0.346, "Hartree–Fock": 0.348, "MP2": 0.347, "CCSD(T)": 0.346}, {"member": "Li", "r²SCAN": 0.397, "LDA": 0.396, "PBE0": 0.398, "ωB97M-V": 0.399, "Hartree–Fock": 0.399, "MP2": 0.399, "CCSD(T)": 0.399}, {"member": "Be", "r²SCAN": 0.429, "LDA": 0.427, "PBE0": 0.429, "ωB97M-V": 0.43, "Hartree–Fock": 0.431, "MP2": 0.43, "CCSD(T)": 0.431}, {"member": "B", "r²SCAN": 0.446, "LDA": 0.443, "PBE0": 0.447, "ωB97M-V": 0.447, "Hartree–Fock": 0.45, "MP2": 0.447, "CCSD(T)": 0.448}, {"member": "C", "r²SCAN": 0.454, "LDA": 0.45, "PBE0": 0.454, "ωB97M-V": 0.455, "Hartree–Fock": 0.459, "MP2": 0.455, "CCSD(T)": 0.456}, {"member": "N", "r²SCAN": 0.473, "LDA": 0.469, "PBE0": 0.473, "ωB97M-V": 0.474, "Hartree–Fock": 0.478, "MP2": 0.474, "CCSD(T)": 0.475}, {"member": "O", "r²SCAN": 0.5, "LDA": 0.495, "PBE0": 0.5, "ωB97M-V": 0.5, "Hartree–Fock": 0.504, "MP2": 0.5, "CCSD(T)": 0.501}, {"member": "F", "r²SCAN": 0.536, "LDA": 0.531, "PBE0": 0.536, "ωB97M-V": 0.537, "Hartree–Fock": 0.541, "MP2": 0.537, "CCSD(T)": 0.538}, {"member": "Ne", "r²SCAN": 0.565, "LDA": 0.561, "PBE0": 0.565, "ωB97M-V": 0.565, "Hartree–Fock": 0.567, "MP2": 0.566, "CCSD(T)": 0.566}, {"member": "Na", "r²SCAN": 0.584, "LDA": 0.581, "PBE0": 0.583, "ωB97M-V": 0.584, "Hartree–Fock": 0.586, "MP2": 0.584, "CCSD(T)": 0.584}, {"member": "Mg", "r²SCAN": 0.603, "LDA": 0.601, "PBE0": 0.603, "ωB97M-V": 0.604, "Hartree–Fock": 0.606, "MP2": 0.604, "CCSD(T)": 0.604}, {"member": "Al", "r²SCAN": 0.614, "LDA": 0.612, "PBE0": 0.614, "ωB97M-V": 0.615, "Hartree–Fock": 0.617, "MP2": 0.614, "CCSD(T)": 0.615}, {"member": "Si", "r²SCAN": 0.621, "LDA": 0.617, "PBE0": 0.621, "ωB97M-V": 0.621, "Hartree–Fock": 0.626, "MP2": 0.621, "CCSD(T)": 0.622}, {"member": "P", "r²SCAN": 0.626, "LDA": 0.622, "PBE0": 0.626, "ωB97M-V": 0.627, "Hartree–Fock": 0.631, "MP2": 0.627, "CCSD(T)": 0.628}, {"member": "S", "r²SCAN": 0.633, "LDA": 0.628, "PBE0": 0.633, "ωB97M-V": 0.633, "Hartree–Fock": 0.638, "MP2": 0.633, "CCSD(T)": 0.633}, {"member": "Cl", "r²SCAN": 0.658, "LDA": 0.654, "PBE0": 0.658, "ωB97M-V": 0.659, "Hartree–Fock": 0.662, "MP2": 0.658, "CCSD(T)": 0.659}, {"member": "Ar", "r²SCAN": 0.695, "LDA": 0.691, "PBE0": 0.696, "ωB97M-V": 0.696, "Hartree–Fock": 0.7, "MP2": 0.696, "CCSD(T)": 0.697}, {"member": "K", "r²SCAN": 0.705, "LDA": 0.701, "PBE0": 0.706, "ωB97M-V": 0.707, "Hartree–Fock": 0.713, "MP2": 0.708, "CCSD(T)": 0.708}, {"member": "Ca", "r²SCAN": 0.701, "LDA": 0.696, "PBE0": 0.702, "ωB97M-V": 0.704, "Hartree–Fock": 0.71, "MP2": 0.705, "CCSD(T)": 0.706}, {"member": "Sc", "r²SCAN": 0.69, "LDA": 0.684, "PBE0": 0.69, "ωB97M-V": 0.691, "Hartree–Fock": 0.698, "MP2": 0.692, "CCSD(T)": 0.693}, {"member": "Ti", "r²SCAN": 0.678, "LDA": 0.671, "PBE0": 0.677, "ωB97M-V": 0.678, "Hartree–Fock": 0.686, "MP2": 0.678, "CCSD(T)": 0.68}, {"member": "V", "r²SCAN": 0.672, "LDA": 0.666, "PBE0": 0.672, "ωB97M-V": 0.672, "Hartree–Fock": 0.68, "MP2": 0.672, "CCSD(T)": 0.673}, {"member": "Cr", "r²SCAN": 0.668, "LDA": 0.662, "PBE0": 0.668, "ωB97M-V": 0.668, "Hartree–Fock": 0.677, "MP2": 0.668, "CCSD(T)": 0.669}, {"member": "Mn", "r²SCAN": 0.662, "LDA": 0.657, "PBE0": 0.663, "ωB97M-V": 0.664, "Hartree–Fock": 0.673, "MP2": 0.663, "CCSD(T)": 0.666}, {"member": "Fe", "r²SCAN": 0.655, "LDA": 0.648, "PBE0": 0.655, "ωB97M-V": 0.656, "Hartree–Fock": 0.665, "MP2": 0.653, "CCSD(T)": 0.657}, {"member": "Co", "r²SCAN": 0.65, "LDA": 0.644, "PBE0": 0.65, "ωB97M-V": 0.652, "Hartree–Fock": 0.659, "MP2": 0.649, "CCSD(T)": 0.652}, {"member": "Ni", "r²SCAN": 0.653, "LDA": 0.649, "PBE0": 0.654, "ωB97M-V": 0.654, "Hartree–Fock": 0.661, "MP2": 0.653, "CCSD(T)": 0.654}, {"member": "Cu", "r²SCAN": 0.664, "LDA": 0.661, "PBE0": 0.665, "ωB97M-V": 0.666, "Hartree–Fock": 0.667, "MP2": 0.666, "CCSD(T)": 0.666}, {"member": "Zn", "r²SCAN": 0.68, "LDA": 0.678, "PBE0": 0.681, "ωB97M-V": 0.682, "Hartree–Fock": 0.683, "MP2": 0.682, "CCSD(T)": 0.682}, {"member": "Ga", "r²SCAN": 0.691, "LDA": 0.688, "PBE0": 0.692, "ωB97M-V": 0.692, "Hartree–Fock": 0.694, "MP2": 0.692, "CCSD(T)": 0.692}, {"member": "Ge", "r²SCAN": 0.698, "LDA": 0.694, "PBE0": 0.699, "ωB97M-V": 0.699, "Hartree–Fock": 0.703, "MP2": 0.699, "CCSD(T)": 0.699}, {"member": "As", "r²SCAN": 0.706, "LDA": 0.703, "PBE0": 0.707, "ωB97M-V": 0.708, "Hartree–Fock": 0.712, "MP2": 0.707, "CCSD(T)": 0.708}, {"member": "Se", "r²SCAN": 0.715, "LDA": 0.711, "PBE0": 0.715, "ωB97M-V": 0.716, "Hartree–Fock": 0.72, "MP2": 0.715, "CCSD(T)": 0.716}, {"member": "Br", "r²SCAN": 0.738, "LDA": 0.734, "PBE0": 0.739, "ωB97M-V": 0.74, "Hartree–Fock": 0.743, "MP2": 0.738, "CCSD(T)": 0.739}, {"member": "Kr", "r²SCAN": 0.772, "LDA": 0.767, "PBE0": 0.772, "ωB97M-V": 0.773, "Hartree–Fock": 0.777, "MP2": 0.772, "CCSD(T)": 0.773}, {"member": "Rb", "r²SCAN": 0.785, "LDA": 0.781, "PBE0": 0.786, "ωB97M-V": 0.787, "Hartree–Fock": 0.792, "MP2": 0.787, "CCSD(T)": 0.787}, {"member": "Sr", "r²SCAN": 0.786, "LDA": 0.782, "PBE0": 0.787, "ωB97M-V": 0.789, "Hartree–Fock": 0.794, "MP2": 0.789, "CCSD(T)": 0.79}, {"member": "Y", "r²SCAN": 0.78, "LDA": 0.775, "PBE0": 0.78, "ωB97M-V": 0.781, "Hartree–Fock": 0.787, "MP2": 0.781, "CCSD(T)": 0.782}, {"member": "Zr", "r²SCAN": 0.77, "LDA": 0.763, "PBE0": 0.769, "ωB97M-V": 0.769, "Hartree–Fock": 0.777, "MP2": 0.769, "CCSD(T)": 0.771}, {"member": "Nb", "r²SCAN": 0.766, "LDA": 0.76, "PBE0": 0.765, "ωB97M-V": 0.765, "Hartree–Fock": 0.773, "MP2": 0.765, "CCSD(T)": 0.766}, {"member": "Mo", "r²SCAN": 0.764, "LDA": 0.757, "PBE0": 0.763, "ωB97M-V": 0.763, "Hartree–Fock": 0.771, "MP2": 0.763, "CCSD(T)": 0.764}, {"member": "Tc", "r²SCAN": 0.757, "LDA": 0.751, "PBE0": 0.757, "ωB97M-V": 0.757, "Hartree–Fock": 0.766, "MP2": 0.758, "CCSD(T)": 0.759}, {"member": "Ru", "r²SCAN": 0.751, "LDA": 0.745, "PBE0": 0.751, "ωB97M-V": 0.751, "Hartree–Fock": 0.759, "MP2": 0.75, "CCSD(T)": 0.752}, {"member": "Rh", "r²SCAN": 0.751, "LDA": 0.746, "PBE0": 0.751, "ωB97M-V": 0.752, "Hartree–Fock": 0.757, "MP2": 0.751, "CCSD(T)": 0.752}, {"member": "Pd", "r²SCAN": 0.762, "LDA": 0.757, "PBE0": 0.762, "ωB97M-V": 0.764, "Hartree–Fock": 0.766, "MP2": 0.763, "CCSD(T)": 0.763}, {"member": "Ag", "r²SCAN": 0.777, "LDA": 0.772, "PBE0": 0.777, "ωB97M-V": 0.778, "Hartree–Fock": 0.781, "MP2": 0.777, "CCSD(T)": 0.778}, {"member": "Cd", "r²SCAN": 0.791, "LDA": 0.787, "PBE0": 0.791, "ωB97M-V": 0.792, "Hartree–Fock": 0.794, "MP2": 0.792, "CCSD(T)": 0.792}, {"member": "In", "r²SCAN": 0.796, "LDA": 0.793, "PBE0": 0.797, "ωB97M-V": 0.798, "Hartree–Fock": 0.8, "MP2": 0.796, "CCSD(T)": 0.798}, {"member": "Sn", "r²SCAN": 0.803, "LDA": 0.799, "PBE0": 0.804, "ωB97M-V": 0.805, "Hartree–Fock": 0.808, "MP2": 0.804, "CCSD(T)": 0.805}, {"member": "Sb", "r²SCAN": 0.809, "LDA": 0.804, "PBE0": 0.809, "ωB97M-V": 0.809, "Hartree–Fock": 0.815, "MP2": 0.809, "CCSD(T)": 0.81}, {"member": "Te", "r²SCAN": 0.811, "LDA": 0.806, "PBE0": 0.811, "ωB97M-V": 0.811, "Hartree–Fock": 0.817, "MP2": 0.81, "CCSD(T)": 0.811}, {"member": "I", "r²SCAN": 0.83, "LDA": 0.825, "PBE0": 0.83, "ωB97M-V": 0.831, "Hartree–Fock": 0.836, "MP2": 0.829, "CCSD(T)": 0.831}, {"member": "Xe", "r²SCAN": 0.857, "LDA": 0.852, "PBE0": 0.857, "ωB97M-V": 0.859, "Hartree–Fock": 0.864, "MP2": 0.858, "CCSD(T)": 0.859}, {"member": "Cs", "r²SCAN": 0.861, "LDA": 0.856, "PBE0": 0.862, "ωB97M-V": 0.864, "Hartree–Fock": 0.871, "MP2": 0.864, "CCSD(T)": 0.865}, {"member": "Ba", "r²SCAN": 0.855, "LDA": 0.85, "PBE0": 0.857, "ωB97M-V": 0.859, "Hartree–Fock": 0.869, "MP2": 0.861, "CCSD(T)": 0.862}, {"member": "La", "r²SCAN": 0.836, "LDA": 0.829, "PBE0": 0.837, "ωB97M-V": 0.838, "Hartree–Fock": 0.853, "MP2": 0.841, "CCSD(T)": 0.843}, {"member": "Lu", "r²SCAN": 0.792, "LDA": 0.788, "PBE0": 0.793, "ωB97M-V": 0.794, "Hartree–Fock": 0.8, "MP2": 0.791, "CCSD(T)": 0.794}, {"member": "Hf", "r²SCAN": 0.79, "LDA": 0.785, "PBE0": 0.791, "ωB97M-V": 0.792, "Hartree–Fock": 0.798, "MP2": 0.788, "CCSD(T)": 0.792}, {"member": "Ta", "r²SCAN": 0.79, "LDA": 0.786, "PBE0": 0.791, "ωB97M-V": 0.792, "Hartree–Fock": 0.798, "MP2": 0.789, "CCSD(T)": 0.792}, {"member": "W", "r²SCAN": 0.791, "LDA": 0.786, "PBE0": 0.792, "ωB97M-V": 0.792, "Hartree–Fock": 0.8, "MP2": 0.79, "CCSD(T)": 0.792}, {"member": "Re", "r²SCAN": 0.791, "LDA": 0.786, "PBE0": 0.792, "ωB97M-V": 0.793, "Hartree–Fock": 0.8, "MP2": 0.791, "CCSD(T)": 0.793}, {"member": "Os", "r²SCAN": 0.788, "LDA": 0.782, "PBE0": 0.788, "ωB97M-V": 0.789, "Hartree–Fock": 0.796, "MP2": 0.787, "CCSD(T)": 0.789}, {"member": "Ir", "r²SCAN": 0.789, "LDA": 0.784, "PBE0": 0.789, "ωB97M-V": 0.79, "Hartree–Fock": 0.795, "MP2": 0.788, "CCSD(T)": 0.79}, {"member": "Pt", "r²SCAN": 0.798, "LDA": 0.793, "PBE0": 0.799, "ωB97M-V": 0.799, "Hartree–Fock": 0.804, "MP2": 0.797, "CCSD(T)": 0.798}, {"member": "Au", "r²SCAN": 0.816, "LDA": 0.812, "PBE0": 0.817, "ωB97M-V": 0.818, "Hartree–Fock": 0.821, "MP2": 0.819, "CCSD(T)": 0.82}, {"member": "Hg", "r²SCAN": 0.835, "LDA": 0.831, "PBE0": 0.835, "ωB97M-V": 0.836, "Hartree–Fock": 0.838, "MP2": 0.838, "CCSD(T)": 0.839}, {"member": "Tl", "r²SCAN": 0.842, "LDA": 0.838, "PBE0": 0.842, "ωB97M-V": 0.843, "Hartree–Fock": 0.845, "MP2": 0.844, "CCSD(T)": 0.845}, {"member": "Pb", "r²SCAN": 0.849, "LDA": 0.845, "PBE0": 0.849, "ωB97M-V": 0.85, "Hartree–Fock": 0.854, "MP2": 0.851, "CCSD(T)": 0.852}, {"member": "Bi", "r²SCAN": 0.857, "LDA": 0.851, "PBE0": 0.856, "ωB97M-V": 0.857, "Hartree–Fock": 0.862, "MP2": 0.858, "CCSD(T)": 0.859}], "agreement": {"margin": 0.005, "all methods but Hartree–Fock": {"on_each_member's_sign": {"agree": 69, "disagree": 0}, "on_each_pair's_order": {"agree": 2240, "disagree": 0, "too_close_to_tell": 106}}, "all methods": {"on_each_member's_sign": {"agree": 69, "disagree": 0}, "on_each_pair's_order": {"agree": 2227, "disagree": 1, "too_close_to_tell": 118}}, "LDA against r²SCAN": {"on_each_member's_sign": {"agree": 69, "disagree": 0}, "on_each_pair's_order": {"agree": 2250, "disagree": 0, "too_close_to_tell": 96}, "mean_difference": -0.00451, "mean_absolute_difference_as_percent_of_the_mean_size": 0.6, "mean_absolute_difference_in_changes_between_members_as_percent_of_their_mean_size": 1.1}, "PBE0 against r²SCAN": {"on_each_member's_sign": {"agree": 69, "disagree": 0}, "on_each_pair's_order": {"agree": 2256, "disagree": 0, "too_close_to_tell": 90}, "mean_difference": 0.000319, "mean_absolute_difference_as_percent_of_the_mean_size": 0.1, "mean_absolute_difference_in_changes_between_members_as_percent_of_their_mean_size": 0.5}, "ωB97M-V against r²SCAN": {"on_each_member's_sign": {"agree": 69, "disagree": 0}, "on_each_pair's_order": {"agree": 2252, "disagree": 0, "too_close_to_tell": 94}, "mean_difference": 0.00112, "mean_absolute_difference_as_percent_of_the_mean_size": 0.2, "mean_absolute_difference_in_changes_between_members_as_percent_of_their_mean_size": 0.8}, "MP2 against r²SCAN": {"on_each_member's_sign": {"agree": 69, "disagree": 0}, "on_each_pair's_order": {"agree": 2251, "disagree": 0, "too_close_to_tell": 95}, "mean_difference": 0.000696, "mean_absolute_difference_as_percent_of_the_mean_size": 0.2, "mean_absolute_difference_in_changes_between_members_as_percent_of_their_mean_size": 1.2}, "CCSD(T) against r²SCAN": {"on_each_member's_sign": {"agree": 69, "disagree": 0}, "on_each_pair's_order": {"agree": 2251, "disagree": 0, "too_close_to_tell": 95}, "mean_difference": 0.00183, "mean_absolute_difference_as_percent_of_the_mean_size": 0.3, "mean_absolute_difference_in_changes_between_members_as_percent_of_their_mean_size": 1.1}, "Hartree–Fock against r²SCAN": {"on_each_member's_sign": {"agree": 69, "disagree": 0}, "on_each_pair's_order": {"agree": 2242, "disagree": 1, "too_close_to_tell": 103}, "mean_difference": 0.0061, "mean_absolute_difference_as_percent_of_the_mean_size": 0.9, "mean_absolute_difference_in_changes_between_members_as_percent_of_their_mean_size": 2.3}}}, {"quantity": "the closest approach at 100 eV less the ZBL formula's, in % of that", "methods_and_checks": [{"for": ["He", "Li", "Be", "B", "C", "N", "O", "F", "Ne", "Na", "Mg", "Al", "Si", "P", "S", "Cl", "Ar", "K", "Ca", "Sc", "Ti", "V", "Cr", "Mn", "Fe", "Co", "Ni", "Cu", "Zn", "Ga", "Ge", "As", "Se", "Br", "Kr", "Rb", "Sr", "Y", "Zr", "Nb", "Mo", "Ru", "Rh", "Pd", "Ag", "Cd", "In", "Sn", "Sb", "Te", "I", "Xe", "Cs", "Ba", "La", "Lu", "Hf", "Ta", "W", "Re", "Os", "Ir", "Pt", "Au", "Hg", "Tl", "Pb", "Bi"], "about": "All-electron calculations in PySCF, spin-unrestricted, with scalar relativity (spin-free X2C), Gaussian nuclei, density fitting and no spin–orbit coupling. The basis is Dyall's uncontracted all-electron triple-zeta one, to which we added even-tempered diffuse functions, and d and f functions in its gaps. It has no counterpoise correction. Of the functionals, r²SCAN is the main one, and only ωB97M-V has a term for dispersion. At each distance r²SCAN searched the spins and the numbers of filled σ, π, δ and φ orbitals, in the like double-zeta basis, with real orbitals and the symmetry C2v. It moved one electron at a time, tried the neighbouring distances' configurations and orbitals, and tried opposite spins on the two atoms. The other methods ranked up to twelve of its configurations within 2 eV of its lowest, in that basis. Its own lowest few and each of theirs were then run in the triple-zeta basis, where each method gives its lowest. They all start from r²SCAN's orbitals, so they can miss a state that it puts higher or lacks, as where Hartree–Fock would part the two spins further, or slide into another of the same symmetry. No solution's stability was tested, so one may be a saddle point, and too high. For each free atom, up to eight within 2 eV were run in every method. A d-block atom was also run from every high-spin filling of its s and d orbitals, and of their hybrids. Under about 100 eV, Hartree–Fock then made a like search of its own for the pair, and gives the lower of its two results. MP2 and CCSD(T) weren't run on that search's states. The turning point of a head-on collision with that energy in the centre-of-mass frame, by interpolating each method's energies. MP2 and CCSD(T) freeze the inner shells of heavy pairs. Hartree–Fock has no correlation, so it's also tallied apart. Pairs of noble gases missed our check against 26 curves of 14 pairs, which were fitted to the scattering of fast beams between 1954 and 1974, and mostly come from one review (Leonas, Sov. Phys. Usp. 15, 266 (1973)). At the middles of those curves, from 0.4 to 78 eV, r²SCAN's closest approach is off by a mean 5.4% (the mark was 5%, the signed mean is +3.7% and the worst 13%), CCSD(T)'s by 5.4% and the ZBL formula's by 9.7%. In its changes between pairs, of a mean 0.61 Å, r²SCAN is off by 21% (the mark was a third), with the right sign in 219 of the 222 over 0.1 Å. Other pairs are unchecked."}, {"for": ["Tc"], "about": "All-electron calculations in PySCF, spin-unrestricted, with scalar relativity (spin-free X2C), Gaussian nuclei, density fitting and no spin–orbit coupling. The basis is Dyall's uncontracted all-electron triple-zeta one, to which we added even-tempered diffuse functions, and d and f functions in its gaps. It has no counterpoise correction. Of the functionals, r²SCAN is the main one, and only ωB97M-V has a term for dispersion. At each distance r²SCAN searched the spins and the numbers of filled σ, π, δ and φ orbitals, in the like double-zeta basis, with real orbitals and the symmetry C2v. It moved one electron at a time, tried the neighbouring distances' configurations and orbitals, and tried opposite spins on the two atoms. The other methods ranked up to twelve of its configurations within 2 eV of its lowest, in that basis. Its own lowest few and each of theirs were then run in the triple-zeta basis, where each method gives its lowest. They all start from r²SCAN's orbitals, so they can miss a state that it puts higher or lacks, as where Hartree–Fock would part the two spins further, or slide into another of the same symmetry. No solution's stability was tested, so one may be a saddle point, and too high. For each free atom, up to eight within 2 eV were run in every method. A d-block atom was also run from every high-spin filling of its s and d orbitals, and of their hybrids. Under about 100 eV, Hartree–Fock then made a like search of its own for the pair, and gives the lower of its two results. MP2 and CCSD(T) weren't run on that search's states. Since r²SCAN doesn't keep Tc's d⁵s², every method, with MP2 and CCSD(T), was also run under about 15 eV from the free atoms' Hartree–Fock orbitals, with Tc in that state and any spins opposed, and gives its lowest result. The turning point of a head-on collision with that energy in the centre-of-mass frame, by interpolating each method's energies. MP2 and CCSD(T) freeze the inner shells of heavy pairs. Hartree–Fock has no correlation, so it's also tallied apart. Pairs of noble gases missed our check against 26 curves of 14 pairs, which were fitted to the scattering of fast beams between 1954 and 1974, and mostly come from one review (Leonas, Sov. Phys. Usp. 15, 266 (1973)). At the middles of those curves, from 0.4 to 78 eV, r²SCAN's closest approach is off by a mean 5.4% (the mark was 5%, the signed mean is +3.7% and the worst 13%), CCSD(T)'s by 5.4% and the ZBL formula's by 9.7%. In its changes between pairs, of a mean 0.61 Å, r²SCAN is off by 21% (the mark was a third), with the right sign in 219 of the 222 over 0.1 Å. Other pairs are unchecked."}], "members": [{"member": "He", "r²SCAN": 12.0, "LDA": 11.4, "PBE0": 12.0, "ωB97M-V": 11.9, "Hartree–Fock": 12.7, "MP2": 12.2, "CCSD(T)": 12.2}, {"member": "Li", "r²SCAN": 8.6, "LDA": 8.3, "PBE0": 8.8, "ωB97M-V": 9.0, "Hartree–Fock": 9.1, "MP2": 8.9, "CCSD(T)": 9.1}, {"member": "Be", "r²SCAN": 5.0, "LDA": 4.5, "PBE0": 5.1, "ωB97M-V": 5.2, "Hartree–Fock": 5.6, "MP2": 5.3, "CCSD(T)": 5.5}, {"member": "B", "r²SCAN": 0.9, "LDA": 0.2, "PBE0": 1.0, "ωB97M-V": 1.1, "Hartree–Fock": 1.8, "MP2": 1.1, "CCSD(T)": 1.4}, {"member": "C", "r²SCAN": -3.4, "LDA": -4.3, "PBE0": -3.4, "ωB97M-V": -3.3, "Hartree–Fock": -2.4, "MP2": -3.3, "CCSD(T)": -3.1}, {"member": "N", "r²SCAN": -4.3, "LDA": -5.1, "PBE0": -4.3, "ωB97M-V": -4.2, "Hartree–Fock": -3.4, "MP2": -4.2, "CCSD(T)": -3.9}, {"member": "O", "r²SCAN": -3.0, "LDA": -4.0, "PBE0": -3.1, "ωB97M-V": -3.0, "Hartree–Fock": -2.2, "MP2": -3.0, "CCSD(T)": -2.8}, {"member": "F", "r²SCAN": 0.3, "LDA": -0.6, "PBE0": 0.3, "ωB97M-V": 0.4, "Hartree–Fock": 1.2, "MP2": 0.6, "CCSD(T)": 0.7}, {"member": "Ne", "r²SCAN": 2.5, "LDA": 1.8, "PBE0": 2.4, "ωB97M-V": 2.5, "Hartree–Fock": 2.9, "MP2": 2.6, "CCSD(T)": 2.7}, {"member": "Na", "r²SCAN": 3.0, "LDA": 2.5, "PBE0": 3.0, "ωB97M-V": 3.1, "Hartree–Fock": 3.4, "MP2": 3.1, "CCSD(T)": 3.1}, {"member": "Mg", "r²SCAN": 3.9, "LDA": 3.4, "PBE0": 3.9, "ωB97M-V": 4.1, "Hartree–Fock": 4.3, "MP2": 4.0, "CCSD(T)": 4.1}, {"member": "Al", "r²SCAN": 3.4, "LDA": 3.0, "PBE0": 3.5, "ωB97M-V": 3.7, "Hartree–Fock": 3.9, "MP2": 3.5, "CCSD(T)": 3.6}, {"member": "Si", "r²SCAN": 2.6, "LDA": 1.9, "PBE0": 2.6, "ωB97M-V": 2.6, "Hartree–Fock": 3.4, "MP2": 2.6, "CCSD(T)": 2.7}, {"member": "P", "r²SCAN": 1.6, "LDA": 0.9, "PBE0": 1.6, "ωB97M-V": 1.6, "Hartree–Fock": 2.4, "MP2": 1.7, "CCSD(T)": 1.8}, {"member": "S", "r²SCAN": 0.9, "LDA": 0.2, "PBE0": 0.9, "ωB97M-V": 0.9, "Hartree–Fock": 1.7, "MP2": 0.9, "CCSD(T)": 1.0}, {"member": "Cl", "r²SCAN": 3.3, "LDA": 2.6, "PBE0": 3.4, "ωB97M-V": 3.5, "Hartree–Fock": 4.0, "MP2": 3.4, "CCSD(T)": 3.5}, {"member": "Ar", "r²SCAN": 7.6, "LDA": 6.9, "PBE0": 7.7, "ωB97M-V": 7.8, "Hartree–Fock": 8.4, "MP2": 7.8, "CCSD(T)": 7.8}, {"member": "K", "r²SCAN": 7.7, "LDA": 7.0, "PBE0": 7.8, "ωB97M-V": 8.0, "Hartree–Fock": 8.9, "MP2": 8.1, "CCSD(T)": 8.2}, {"member": "Ca", "r²SCAN": 5.7, "LDA": 5.0, "PBE0": 5.8, "ωB97M-V": 6.1, "Hartree–Fock": 7.0, "MP2": 6.3, "CCSD(T)": 6.4}, {"member": "Sc", "r²SCAN": 2.8, "LDA": 2.0, "PBE0": 2.8, "ωB97M-V": 3.0, "Hartree–Fock": 4.1, "MP2": 3.1, "CCSD(T)": 3.3}, {"member": "Ti", "r²SCAN": -0.1, "LDA": -1.1, "PBE0": -0.2, "ωB97M-V": -0.1, "Hartree–Fock": 1.1, "MP2": -0.1, "CCSD(T)": 0.2}, {"member": "V", "r²SCAN": -2.0, "LDA": -2.8, "PBE0": -2.1, "ωB97M-V": -2.0, "Hartree–Fock": -0.8, "MP2": -2.0, "CCSD(T)": -1.8}, {"member": "Cr", "r²SCAN": -3.6, "LDA": -4.4, "PBE0": -3.6, "ωB97M-V": -3.6, "Hartree–Fock": -2.3, "MP2": -3.6, "CCSD(T)": -3.4}, {"member": "Mn", "r²SCAN": -5.2, "LDA": -6.0, "PBE0": -5.1, "ωB97M-V": -5.0, "Hartree–Fock": -3.7, "MP2": -5.2, "CCSD(T)": -4.7}, {"member": "Fe", "r²SCAN": -7.2, "LDA": -8.0, "PBE0": -7.1, "ωB97M-V": -7.0, "Hartree–Fock": -5.7, "MP2": -7.4, "CCSD(T)": -6.8}, {"member": "Co", "r²SCAN": -8.7, "LDA": -9.4, "PBE0": -8.6, "ωB97M-V": -8.4, "Hartree–Fock": -7.3, "MP2": -8.8, "CCSD(T)": -8.4}, {"member": "Ni", "r²SCAN": -8.9, "LDA": -9.5, "PBE0": -8.9, "ωB97M-V": -8.7, "Hartree–Fock": -7.8, "MP2": -9.0, "CCSD(T)": -8.7}, {"member": "Cu", "r²SCAN": -8.1, "LDA": -8.5, "PBE0": -8.0, "ωB97M-V": -7.9, "Hartree–Fock": -7.6, "MP2": -7.8, "CCSD(T)": -7.8}, {"member": "Zn", "r²SCAN": -6.5, "LDA": -6.9, "PBE0": -6.4, "ωB97M-V": -6.3, "Hartree–Fock": -6.2, "MP2": -6.3, "CCSD(T)": -6.3}, {"member": "Ga", "r²SCAN": -5.8, "LDA": -6.2, "PBE0": -5.6, "ωB97M-V": -5.6, "Hartree–Fock": -5.4, "MP2": -5.7, "CCSD(T)": -5.6}, {"member": "Ge", "r²SCAN": -5.4, "LDA": -5.9, "PBE0": -5.3, "ωB97M-V": -5.3, "Hartree–Fock": -4.7, "MP2": -5.4, "CCSD(T)": -5.3}, {"member": "As", "r²SCAN": -4.9, "LDA": -5.4, "PBE0": -4.8, "ωB97M-V": -4.8, "Hartree–Fock": -4.2, "MP2": -4.8, "CCSD(T)": -4.7}, {"member": "Se", "r²SCAN": -4.4, "LDA": -4.9, "PBE0": -4.3, "ωB97M-V": -4.3, "Hartree–Fock": -3.7, "MP2": -4.4, "CCSD(T)": -4.3}, {"member": "Br", "r²SCAN": -1.8, "LDA": -2.4, "PBE0": -1.8, "ωB97M-V": -1.7, "Hartree–Fock": -1.2, "MP2": -1.8, "CCSD(T)": -1.7}, {"member": "Kr", "r²SCAN": 2.1, "LDA": 1.4, "PBE0": 2.0, "ωB97M-V": 2.1, "Hartree–Fock": 2.7, "MP2": 2.0, "CCSD(T)": 2.1}, {"member": "Rb", "r²SCAN": 3.2, "LDA": 2.6, "PBE0": 3.2, "ωB97M-V": 3.4, "Hartree–Fock": 4.1, "MP2": 3.4, "CCSD(T)": 3.5}, {"member": "Sr", "r²SCAN": 2.8, "LDA": 2.3, "PBE0": 2.9, "ωB97M-V": 3.1, "Hartree–Fock": 3.8, "MP2": 3.2, "CCSD(T)": 3.3}, {"member": "Y", "r²SCAN": 1.4, "LDA": 0.7, "PBE0": 1.4, "ωB97M-V": 1.5, "Hartree–Fock": 2.3, "MP2": 1.5, "CCSD(T)": 1.7}, {"member": "Zr", "r²SCAN": -0.4, "LDA": -1.3, "PBE0": -0.6, "ωB97M-V": -0.5, "Hartree–Fock": 0.5, "MP2": -0.5, "CCSD(T)": -0.3}, {"member": "Nb", "r²SCAN": -1.4, "LDA": -2.1, "PBE0": -1.5, "ωB97M-V": -1.5, "Hartree–Fock": -0.5, "MP2": -1.5, "CCSD(T)": -1.3}, {"member": "Mo", "r²SCAN": -2.2, "LDA": -3.0, "PBE0": -2.3, "ωB97M-V": -2.3, "Hartree–Fock": -1.2, "MP2": -2.2, "CCSD(T)": -2.1}, {"member": "Tc", "r²SCAN": -3.5, "LDA": -4.2, "PBE0": -3.5, "ωB97M-V": -3.4, "Hartree–Fock": -2.3, "MP2": -3.4, "CCSD(T)": -3.2}, {"member": "Ru", "r²SCAN": -4.6, "LDA": -5.4, "PBE0": -4.6, "ωB97M-V": -4.6, "Hartree–Fock": -3.6, "MP2": -4.7, "CCSD(T)": -4.5}, {"member": "Rh", "r²SCAN": -5.0, "LDA": -5.7, "PBE0": -5.0, "ωB97M-V": -4.9, "Hartree–Fock": -4.3, "MP2": -5.1, "CCSD(T)": -4.9}, {"member": "Pd", "r²SCAN": -4.1, "LDA": -4.7, "PBE0": -4.0, "ωB97M-V": -3.9, "Hartree–Fock": -3.5, "MP2": -4.0, "CCSD(T)": -4.0}, {"member": "Ag", "r²SCAN": -2.6, "LDA": -3.2, "PBE0": -2.6, "ωB97M-V": -2.5, "Hartree–Fock": -2.0, "MP2": -2.6, "CCSD(T)": -2.5}, {"member": "Cd", "r²SCAN": -1.2, "LDA": -1.7, "PBE0": -1.2, "ωB97M-V": -1.1, "Hartree–Fock": -0.8, "MP2": -1.2, "CCSD(T)": -1.0}, {"member": "In", "r²SCAN": -0.9, "LDA": -1.4, "PBE0": -0.9, "ωB97M-V": -0.8, "Hartree–Fock": -0.5, "MP2": -0.9, "CCSD(T)": -0.8}, {"member": "Sn", "r²SCAN": -0.4, "LDA": -0.9, "PBE0": -0.4, "ωB97M-V": -0.3, "Hartree–Fock": 0.2, "MP2": -0.4, "CCSD(T)": -0.3}, {"member": "Sb", "r²SCAN": -0.1, "LDA": -0.8, "PBE0": -0.1, "ωB97M-V": -0.1, "Hartree–Fock": 0.6, "MP2": -0.1, "CCSD(T)": 0.0}, {"member": "Te", "r²SCAN": -0.3, "LDA": -0.9, "PBE0": -0.3, "ωB97M-V": -0.2, "Hartree–Fock": 0.5, "MP2": -0.4, "CCSD(T)": -0.2}, {"member": "I", "r²SCAN": 1.7, "LDA": 1.1, "PBE0": 1.7, "ωB97M-V": 1.9, "Hartree–Fock": 2.4, "MP2": 1.6, "CCSD(T)": 1.8}, {"member": "Xe", "r²SCAN": 4.7, "LDA": 4.1, "PBE0": 4.7, "ωB97M-V": 5.0, "Hartree–Fock": 5.5, "MP2": 4.8, "CCSD(T)": 5.0}, {"member": "Cs", "r²SCAN": 4.8, "LDA": 4.2, "PBE0": 4.9, "ωB97M-V": 5.2, "Hartree–Fock": 6.0, "MP2": 5.2, "CCSD(T)": 5.3}, {"member": "Ba", "r²SCAN": 3.8, "LDA": 3.2, "PBE0": 4.0, "ωB97M-V": 4.2, "Hartree–Fock": 5.4, "MP2": 4.5, "CCSD(T)": 4.6}, {"member": "La", "r²SCAN": 1.2, "LDA": 0.3, "PBE0": 1.3, "ωB97M-V": 1.4, "Hartree–Fock": 3.2, "MP2": 1.8, "CCSD(T)": 2.0}, {"member": "Lu", "r²SCAN": -7.8, "LDA": -8.2, "PBE0": -7.6, "ωB97M-V": -7.5, "Hartree–Fock": -6.8, "MP2": -7.9, "CCSD(T)": -7.5}, {"member": "Hf", "r²SCAN": -8.2, "LDA": -8.7, "PBE0": -8.1, "ωB97M-V": -8.0, "Hartree–Fock": -7.2, "MP2": -8.4, "CCSD(T)": -8.0}, {"member": "Ta", "r²SCAN": -8.4, "LDA": -8.9, "PBE0": -8.3, "ωB97M-V": -8.2, "Hartree–Fock": -7.5, "MP2": -8.5, "CCSD(T)": -8.2}, {"member": "W", "r²SCAN": -8.4, "LDA": -9.1, "PBE0": -8.4, "ωB97M-V": -8.4, "Hartree–Fock": -7.5, "MP2": -8.6, "CCSD(T)": -8.4}, {"member": "Re", "r²SCAN": -8.7, "LDA": -9.2, "PBE0": -8.6, "ωB97M-V": -8.5, "Hartree–Fock": -7.6, "MP2": -8.7, "CCSD(T)": -8.4}, {"member": "Os", "r²SCAN": -9.2, "LDA": -9.9, "PBE0": -9.2, "ωB97M-V": -9.1, "Hartree–Fock": -8.3, "MP2": -9.4, "CCSD(T)": -9.1}, {"member": "Ir", "r²SCAN": -9.3, "LDA": -9.9, "PBE0": -9.3, "ωB97M-V": -9.2, "Hartree–Fock": -8.7, "MP2": -9.5, "CCSD(T)": -9.2}, {"member": "Pt", "r²SCAN": -8.4, "LDA": -9.0, "PBE0": -8.4, "ωB97M-V": -8.3, "Hartree–Fock": -7.8, "MP2": -8.6, "CCSD(T)": -8.4}, {"member": "Au", "r²SCAN": -6.6, "LDA": -7.0, "PBE0": -6.5, "ωB97M-V": -6.4, "Hartree–Fock": -6.0, "MP2": -6.2, "CCSD(T)": -6.1}, {"member": "Hg", "r²SCAN": -4.6, "LDA": -5.0, "PBE0": -4.6, "ωB97M-V": -4.5, "Hartree–Fock": -4.3, "MP2": -4.3, "CCSD(T)": -4.2}, {"member": "Tl", "r²SCAN": -4.0, "LDA": -4.4, "PBE0": -4.0, "ωB97M-V": -3.9, "Hartree–Fock": -3.7, "MP2": -3.8, "CCSD(T)": -3.7}, {"member": "Pb", "r²SCAN": -3.3, "LDA": -3.8, "PBE0": -3.3, "ωB97M-V": -3.3, "Hartree–Fock": -2.8, "MP2": -3.1, "CCSD(T)": -3.1}, {"member": "Bi", "r²SCAN": -2.7, "LDA": -3.3, "PBE0": -2.7, "ωB97M-V": -2.7, "Hartree–Fock": -2.0, "MP2": -2.5, "CCSD(T)": -2.4}], "agreement": {"margin": 0.5, "all methods but Hartree–Fock": {"on_each_member's_sign": {"agree": 60, "disagree": 1, "too_close_to_tell": 8}, "on_each_pair's_order": {"agree": 2166, "disagree": 0, "too_close_to_tell": 180}}, "all methods": {"on_each_member's_sign": {"agree": 58, "disagree": 3, "too_close_to_tell": 8}, "on_each_pair's_order": {"agree": 2133, "disagree": 3, "too_close_to_tell": 210}}, "LDA against r²SCAN": {"on_each_member's_sign": {"agree": 60, "disagree": 0, "too_close_to_tell": 9}, "on_each_pair's_order": {"agree": 2186, "disagree": 0, "too_close_to_tell": 160}, "mean_difference": -0.63, "mean_absolute_difference_as_percent_of_the_mean_size": 14.6, "mean_absolute_difference_in_changes_between_members_as_percent_of_their_mean_size": 3.1}, "PBE0 against r²SCAN": {"on_each_member's_sign": {"agree": 63, "disagree": 0, "too_close_to_tell": 6}, "on_each_pair's_order": {"agree": 2199, "disagree": 0, "too_close_to_tell": 147}, "mean_difference": 0.0319, "mean_absolute_difference_as_percent_of_the_mean_size": 1.3, "mean_absolute_difference_in_changes_between_members_as_percent_of_their_mean_size": 1.5}, "ωB97M-V against r²SCAN": {"on_each_member's_sign": {"agree": 63, "disagree": 0, "too_close_to_tell": 6}, "on_each_pair's_order": {"agree": 2199, "disagree": 0, "too_close_to_tell": 147}, "mean_difference": 0.132, "mean_absolute_difference_as_percent_of_the_mean_size": 3.3, "mean_absolute_difference_in_changes_between_members_as_percent_of_their_mean_size": 2.4}, "MP2 against r²SCAN": {"on_each_member's_sign": {"agree": 63, "disagree": 0, "too_close_to_tell": 6}, "on_each_pair's_order": {"agree": 2189, "disagree": 0, "too_close_to_tell": 157}, "mean_difference": 0.087, "mean_absolute_difference_as_percent_of_the_mean_size": 3.6, "mean_absolute_difference_in_changes_between_members_as_percent_of_their_mean_size": 3.8}, "CCSD(T) against r²SCAN": {"on_each_member's_sign": {"agree": 63, "disagree": 0, "too_close_to_tell": 6}, "on_each_pair's_order": {"agree": 2192, "disagree": 0, "too_close_to_tell": 154}, "mean_difference": 0.255, "mean_absolute_difference_as_percent_of_the_mean_size": 5.9, "mean_absolute_difference_in_changes_between_members_as_percent_of_their_mean_size": 3.3}, "Hartree–Fock against r²SCAN": {"on_each_member's_sign": {"agree": 61, "disagree": 0, "too_close_to_tell": 8}, "on_each_pair's_order": {"agree": 2161, "disagree": 1, "too_close_to_tell": 184}, "mean_difference": 0.836, "mean_absolute_difference_as_percent_of_the_mean_size": 19.4, "mean_absolute_difference_in_changes_between_members_as_percent_of_their_mean_size": 6.6}}}, {"quantity": "the closest approach at 1000 eV, in Å", "methods_and_checks": [{"for": ["He", "Li", "Be", "B", "C", "N", "O", "F", "Ne", "Na", "Mg", "Al", "Si", "P", "S", "Cl", "Ar", "K", "Ca", "Sc", "Ti", "V", "Cr", "Mn", "Fe", "Co", "Ni", "Cu", "Zn", "Ga", "Ge", "As", "Se", "Br", "Kr", "Rb", "Sr", "Y", "Zr", "Nb", "Mo", "Ru", "Rh", "Pd", "Ag", "Cd", "In", "Sn", "Sb", "Te", "I", "Xe", "Cs", "Ba", "La", "Lu", "Hf", "Ta", "W", "Re", "Os", "Ir", "Pt", "Au", "Hg", "Tl", "Pb", "Bi"], "about": "All-electron calculations in PySCF, spin-unrestricted, with scalar relativity (spin-free X2C), Gaussian nuclei, density fitting and no spin–orbit coupling. The basis is Dyall's uncontracted all-electron triple-zeta one, to which we added even-tempered diffuse functions, and d and f functions in its gaps. It has no counterpoise correction. Of the functionals, r²SCAN is the main one, and only ωB97M-V has a term for dispersion. At each distance r²SCAN searched the spins and the numbers of filled σ, π, δ and φ orbitals, in the like double-zeta basis, with real orbitals and the symmetry C2v. It moved one electron at a time, tried the neighbouring distances' configurations and orbitals, and tried opposite spins on the two atoms. The other methods ranked up to twelve of its configurations within 2 eV of its lowest, in that basis. Its own lowest few and each of theirs were then run in the triple-zeta basis, where each method gives its lowest. They all start from r²SCAN's orbitals, so they can miss a state that it puts higher or lacks, as where Hartree–Fock would part the two spins further, or slide into another of the same symmetry. No solution's stability was tested, so one may be a saddle point, and too high. For each free atom, up to eight within 2 eV were run in every method. A d-block atom was also run from every high-spin filling of its s and d orbitals, and of their hybrids. Under about 100 eV, Hartree–Fock then made a like search of its own for the pair, and gives the lower of its two results. MP2 and CCSD(T) weren't run on that search's states. The turning point of a head-on collision with that energy in the centre-of-mass frame, by interpolating each method's energies. MP2 and CCSD(T) freeze the inner shells of heavy pairs. Hartree–Fock has no correlation, so it's also tallied apart. Pairs of noble gases missed our check against 26 curves of 14 pairs, which were fitted to the scattering of fast beams between 1954 and 1974, and mostly come from one review (Leonas, Sov. Phys. Usp. 15, 266 (1973)). At the middles of those curves, from 0.4 to 78 eV, r²SCAN's closest approach is off by a mean 5.4% (the mark was 5%, the signed mean is +3.7% and the worst 13%), CCSD(T)'s by 5.4% and the ZBL formula's by 9.7%. In its changes between pairs, of a mean 0.61 Å, r²SCAN is off by 21% (the mark was a third), with the right sign in 219 of the 222 over 0.1 Å. Other pairs are unchecked."}, {"for": ["Tc"], "about": "All-electron calculations in PySCF, spin-unrestricted, with scalar relativity (spin-free X2C), Gaussian nuclei, density fitting and no spin–orbit coupling. The basis is Dyall's uncontracted all-electron triple-zeta one, to which we added even-tempered diffuse functions, and d and f functions in its gaps. It has no counterpoise correction. Of the functionals, r²SCAN is the main one, and only ωB97M-V has a term for dispersion. At each distance r²SCAN searched the spins and the numbers of filled σ, π, δ and φ orbitals, in the like double-zeta basis, with real orbitals and the symmetry C2v. It moved one electron at a time, tried the neighbouring distances' configurations and orbitals, and tried opposite spins on the two atoms. The other methods ranked up to twelve of its configurations within 2 eV of its lowest, in that basis. Its own lowest few and each of theirs were then run in the triple-zeta basis, where each method gives its lowest. They all start from r²SCAN's orbitals, so they can miss a state that it puts higher or lacks, as where Hartree–Fock would part the two spins further, or slide into another of the same symmetry. No solution's stability was tested, so one may be a saddle point, and too high. For each free atom, up to eight within 2 eV were run in every method. A d-block atom was also run from every high-spin filling of its s and d orbitals, and of their hybrids. Under about 100 eV, Hartree–Fock then made a like search of its own for the pair, and gives the lower of its two results. MP2 and CCSD(T) weren't run on that search's states. Since r²SCAN doesn't keep Tc's d⁵s², every method, with MP2 and CCSD(T), was also run under about 15 eV from the free atoms' Hartree–Fock orbitals, with Tc in that state and any spins opposed, and gives its lowest result. The turning point of a head-on collision with that energy in the centre-of-mass frame, by interpolating each method's energies. MP2 and CCSD(T) freeze the inner shells of heavy pairs. Hartree–Fock has no correlation, so it's also tallied apart. Pairs of noble gases missed our check against 26 curves of 14 pairs, which were fitted to the scattering of fast beams between 1954 and 1974, and mostly come from one review (Leonas, Sov. Phys. Usp. 15, 266 (1973)). At the middles of those curves, from 0.4 to 78 eV, r²SCAN's closest approach is off by a mean 5.4% (the mark was 5%, the signed mean is +3.7% and the worst 13%), CCSD(T)'s by 5.4% and the ZBL formula's by 9.7%. In its changes between pairs, of a mean 0.61 Å, r²SCAN is off by 21% (the mark was a third), with the right sign in 219 of the 222 over 0.1 Å. Other pairs are unchecked."}], "members": [{"member": "He", "r²SCAN": 0.079, "LDA": 0.079, "PBE0": 0.079, "ωB97M-V": 0.079, "Hartree–Fock": 0.079, "MP2": 0.079, "CCSD(T)": 0.079}, {"member": "Li", "r²SCAN": 0.105, "LDA": 0.105, "PBE0": 0.105, "ωB97M-V": 0.105, "Hartree–Fock": 0.105, "MP2": 0.105, "CCSD(T)": 0.105}, {"member": "Be", "r²SCAN": 0.127, "LDA": 0.126, "PBE0": 0.127, "ωB97M-V": 0.127, "Hartree–Fock": 0.127, "MP2": 0.127, "CCSD(T)": 0.127}, {"member": "B", "r²SCAN": 0.144, "LDA": 0.144, "PBE0": 0.145, "ωB97M-V": 0.145, "Hartree–Fock": 0.145, "MP2": 0.145, "CCSD(T)": 0.145}, {"member": "C", "r²SCAN": 0.158, "LDA": 0.158, "PBE0": 0.158, "ωB97M-V": 0.158, "Hartree–Fock": 0.159, "MP2": 0.158, "CCSD(T)": 0.158}, {"member": "N", "r²SCAN": 0.17, "LDA": 0.17, "PBE0": 0.17, "ωB97M-V": 0.17, "Hartree–Fock": 0.17, "MP2": 0.17, "CCSD(T)": 0.17}, {"member": "O", "r²SCAN": 0.18, "LDA": 0.18, "PBE0": 0.18, "ωB97M-V": 0.18, "Hartree–Fock": 0.18, "MP2": 0.18, "CCSD(T)": 0.18}, {"member": "F", "r²SCAN": 0.189, "LDA": 0.189, "PBE0": 0.189, "ωB97M-V": 0.189, "Hartree–Fock": 0.19, "MP2": 0.189, "CCSD(T)": 0.189}, {"member": "Ne", "r²SCAN": 0.2, "LDA": 0.199, "PBE0": 0.2, "ωB97M-V": 0.2, "Hartree–Fock": 0.2, "MP2": 0.2, "CCSD(T)": 0.2}, {"member": "Na", "r²SCAN": 0.209, "LDA": 0.209, "PBE0": 0.209, "ωB97M-V": 0.209, "Hartree–Fock": 0.209, "MP2": 0.209, "CCSD(T)": 0.209}, {"member": "Mg", "r²SCAN": 0.219, "LDA": 0.219, "PBE0": 0.219, "ωB97M-V": 0.219, "Hartree–Fock": 0.219, "MP2": 0.219, "CCSD(T)": 0.219}, {"member": "Al", "r²SCAN": 0.23, "LDA": 0.229, "PBE0": 0.23, "ωB97M-V": 0.23, "Hartree–Fock": 0.23, "MP2": 0.23, "CCSD(T)": 0.23}, {"member": "Si", "r²SCAN": 0.24, "LDA": 0.24, "PBE0": 0.24, "ωB97M-V": 0.24, "Hartree–Fock": 0.241, "MP2": 0.24, "CCSD(T)": 0.24}, {"member": "P", "r²SCAN": 0.25, "LDA": 0.249, "PBE0": 0.25, "ωB97M-V": 0.25, "Hartree–Fock": 0.25, "MP2": 0.25, "CCSD(T)": 0.25}, {"member": "S", "r²SCAN": 0.257, "LDA": 0.257, "PBE0": 0.257, "ωB97M-V": 0.257, "Hartree–Fock": 0.258, "MP2": 0.257, "CCSD(T)": 0.257}, {"member": "Cl", "r²SCAN": 0.265, "LDA": 0.264, "PBE0": 0.265, "ωB97M-V": 0.265, "Hartree–Fock": 0.265, "MP2": 0.265, "CCSD(T)": 0.265}, {"member": "Ar", "r²SCAN": 0.271, "LDA": 0.271, "PBE0": 0.271, "ωB97M-V": 0.272, "Hartree–Fock": 0.272, "MP2": 0.272, "CCSD(T)": 0.272}, {"member": "K", "r²SCAN": 0.276, "LDA": 0.276, "PBE0": 0.276, "ωB97M-V": 0.276, "Hartree–Fock": 0.277, "MP2": 0.276, "CCSD(T)": 0.276}, {"member": "Ca", "r²SCAN": 0.279, "LDA": 0.279, "PBE0": 0.279, "ωB97M-V": 0.28, "Hartree–Fock": 0.28, "MP2": 0.28, "CCSD(T)": 0.28}, {"member": "Sc", "r²SCAN": 0.281, "LDA": 0.281, "PBE0": 0.281, "ωB97M-V": 0.282, "Hartree–Fock": 0.282, "MP2": 0.282, "CCSD(T)": 0.282}, {"member": "Ti", "r²SCAN": 0.283, "LDA": 0.283, "PBE0": 0.283, "ωB97M-V": 0.283, "Hartree–Fock": 0.284, "MP2": 0.283, "CCSD(T)": 0.284}, {"member": "V", "r²SCAN": 0.285, "LDA": 0.285, "PBE0": 0.285, "ωB97M-V": 0.285, "Hartree–Fock": 0.286, "MP2": 0.285, "CCSD(T)": 0.285}, {"member": "Cr", "r²SCAN": 0.287, "LDA": 0.286, "PBE0": 0.286, "ωB97M-V": 0.287, "Hartree–Fock": 0.287, "MP2": 0.286, "CCSD(T)": 0.287}, {"member": "Mn", "r²SCAN": 0.288, "LDA": 0.287, "PBE0": 0.288, "ωB97M-V": 0.288, "Hartree–Fock": 0.288, "MP2": 0.288, "CCSD(T)": 0.288}, {"member": "Fe", "r²SCAN": 0.288, "LDA": 0.288, "PBE0": 0.288, "ωB97M-V": 0.288, "Hartree–Fock": 0.289, "MP2": 0.288, "CCSD(T)": 0.288}, {"member": "Co", "r²SCAN": 0.29, "LDA": 0.289, "PBE0": 0.29, "ωB97M-V": 0.29, "Hartree–Fock": 0.29, "MP2": 0.29, "CCSD(T)": 0.29}, {"member": "Ni", "r²SCAN": 0.292, "LDA": 0.291, "PBE0": 0.292, "ωB97M-V": 0.292, "Hartree–Fock": 0.292, "MP2": 0.292, "CCSD(T)": 0.291}, {"member": "Cu", "r²SCAN": 0.295, "LDA": 0.294, "PBE0": 0.295, "ωB97M-V": 0.295, "Hartree–Fock": 0.294, "MP2": 0.295, "CCSD(T)": 0.294}, {"member": "Zn", "r²SCAN": 0.298, "LDA": 0.298, "PBE0": 0.298, "ωB97M-V": 0.298, "Hartree–Fock": 0.298, "MP2": 0.298, "CCSD(T)": 0.298}, {"member": "Ga", "r²SCAN": 0.302, "LDA": 0.302, "PBE0": 0.302, "ωB97M-V": 0.302, "Hartree–Fock": 0.302, "MP2": 0.302, "CCSD(T)": 0.302}, {"member": "Ge", "r²SCAN": 0.307, "LDA": 0.306, "PBE0": 0.307, "ωB97M-V": 0.307, "Hartree–Fock": 0.307, "MP2": 0.307, "CCSD(T)": 0.307}, {"member": "As", "r²SCAN": 0.312, "LDA": 0.312, "PBE0": 0.312, "ωB97M-V": 0.312, "Hartree–Fock": 0.313, "MP2": 0.312, "CCSD(T)": 0.312}, {"member": "Se", "r²SCAN": 0.319, "LDA": 0.318, "PBE0": 0.319, "ωB97M-V": 0.319, "Hartree–Fock": 0.319, "MP2": 0.319, "CCSD(T)": 0.319}, {"member": "Br", "r²SCAN": 0.326, "LDA": 0.325, "PBE0": 0.326, "ωB97M-V": 0.326, "Hartree–Fock": 0.327, "MP2": 0.326, "CCSD(T)": 0.326}, {"member": "Kr", "r²SCAN": 0.334, "LDA": 0.333, "PBE0": 0.334, "ωB97M-V": 0.334, "Hartree–Fock": 0.335, "MP2": 0.334, "CCSD(T)": 0.334}, {"member": "Rb", "r²SCAN": 0.339, "LDA": 0.339, "PBE0": 0.339, "ωB97M-V": 0.34, "Hartree–Fock": 0.34, "MP2": 0.34, "CCSD(T)": 0.34}, {"member": "Sr", "r²SCAN": 0.344, "LDA": 0.343, "PBE0": 0.344, "ωB97M-V": 0.344, "Hartree–Fock": 0.345, "MP2": 0.344, "CCSD(T)": 0.344}, {"member": "Y", "r²SCAN": 0.347, "LDA": 0.346, "PBE0": 0.347, "ωB97M-V": 0.347, "Hartree–Fock": 0.348, "MP2": 0.347, "CCSD(T)": 0.347}, {"member": "Zr", "r²SCAN": 0.349, "LDA": 0.349, "PBE0": 0.349, "ωB97M-V": 0.349, "Hartree–Fock": 0.35, "MP2": 0.349, "CCSD(T)": 0.349}, {"member": "Nb", "r²SCAN": 0.351, "LDA": 0.351, "PBE0": 0.351, "ωB97M-V": 0.351, "Hartree–Fock": 0.352, "MP2": 0.351, "CCSD(T)": 0.351}, {"member": "Mo", "r²SCAN": 0.353, "LDA": 0.352, "PBE0": 0.353, "ωB97M-V": 0.353, "Hartree–Fock": 0.354, "MP2": 0.353, "CCSD(T)": 0.353}, {"member": "Tc", "r²SCAN": 0.354, "LDA": 0.353, "PBE0": 0.354, "ωB97M-V": 0.354, "Hartree–Fock": 0.355, "MP2": 0.354, "CCSD(T)": 0.354}, {"member": "Ru", "r²SCAN": 0.355, "LDA": 0.354, "PBE0": 0.355, "ωB97M-V": 0.355, "Hartree–Fock": 0.355, "MP2": 0.355, "CCSD(T)": 0.355}, {"member": "Rh", "r²SCAN": 0.356, "LDA": 0.355, "PBE0": 0.356, "ωB97M-V": 0.356, "Hartree–Fock": 0.356, "MP2": 0.356, "CCSD(T)": 0.356}, {"member": "Pd", "r²SCAN": 0.358, "LDA": 0.357, "PBE0": 0.358, "ωB97M-V": 0.358, "Hartree–Fock": 0.358, "MP2": 0.358, "CCSD(T)": 0.358}, {"member": "Ag", "r²SCAN": 0.36, "LDA": 0.36, "PBE0": 0.36, "ωB97M-V": 0.36, "Hartree–Fock": 0.361, "MP2": 0.36, "CCSD(T)": 0.36}, {"member": "Cd", "r²SCAN": 0.363, "LDA": 0.363, "PBE0": 0.363, "ωB97M-V": 0.363, "Hartree–Fock": 0.363, "MP2": 0.363, "CCSD(T)": 0.363}, {"member": "In", "r²SCAN": 0.366, "LDA": 0.365, "PBE0": 0.366, "ωB97M-V": 0.366, "Hartree–Fock": 0.366, "MP2": 0.366, "CCSD(T)": 0.366}, {"member": "Sn", "r²SCAN": 0.369, "LDA": 0.368, "PBE0": 0.369, "ωB97M-V": 0.369, "Hartree–Fock": 0.369, "MP2": 0.369, "CCSD(T)": 0.369}, {"member": "Sb", "r²SCAN": 0.372, "LDA": 0.371, "PBE0": 0.372, "ωB97M-V": 0.372, "Hartree–Fock": 0.372, "MP2": 0.372, "CCSD(T)": 0.372}, {"member": "Te", "r²SCAN": 0.375, "LDA": 0.374, "PBE0": 0.375, "ωB97M-V": 0.375, "Hartree–Fock": 0.375, "MP2": 0.375, "CCSD(T)": 0.375}, {"member": "I", "r²SCAN": 0.378, "LDA": 0.378, "PBE0": 0.378, "ωB97M-V": 0.378, "Hartree–Fock": 0.379, "MP2": 0.378, "CCSD(T)": 0.378}, {"member": "Xe", "r²SCAN": 0.382, "LDA": 0.381, "PBE0": 0.382, "ωB97M-V": 0.382, "Hartree–Fock": 0.383, "MP2": 0.382, "CCSD(T)": 0.382}, {"member": "Cs", "r²SCAN": 0.384, "LDA": 0.383, "PBE0": 0.384, "ωB97M-V": 0.384, "Hartree–Fock": 0.385, "MP2": 0.384, "CCSD(T)": 0.384}, {"member": "Ba", "r²SCAN": 0.384, "LDA": 0.383, "PBE0": 0.384, "ωB97M-V": 0.385, "Hartree–Fock": 0.386, "MP2": 0.385, "CCSD(T)": 0.385}, {"member": "La", "r²SCAN": 0.383, "LDA": 0.382, "PBE0": 0.383, "ωB97M-V": 0.384, "Hartree–Fock": 0.385, "MP2": 0.384, "CCSD(T)": 0.384}, {"member": "Lu", "r²SCAN": 0.381, "LDA": 0.381, "PBE0": 0.381, "ωB97M-V": 0.382, "Hartree–Fock": 0.381, "MP2": 0.381, "CCSD(T)": 0.381}, {"member": "Hf", "r²SCAN": 0.383, "LDA": 0.382, "PBE0": 0.383, "ωB97M-V": 0.383, "Hartree–Fock": 0.383, "MP2": 0.383, "CCSD(T)": 0.383}, {"member": "Ta", "r²SCAN": 0.385, "LDA": 0.384, "PBE0": 0.385, "ωB97M-V": 0.385, "Hartree–Fock": 0.385, "MP2": 0.384, "CCSD(T)": 0.384}, {"member": "W", "r²SCAN": 0.386, "LDA": 0.386, "PBE0": 0.386, "ωB97M-V": 0.386, "Hartree–Fock": 0.387, "MP2": 0.386, "CCSD(T)": 0.386}, {"member": "Re", "r²SCAN": 0.388, "LDA": 0.387, "PBE0": 0.388, "ωB97M-V": 0.388, "Hartree–Fock": 0.389, "MP2": 0.388, "CCSD(T)": 0.388}, {"member": "Os", "r²SCAN": 0.389, "LDA": 0.389, "PBE0": 0.389, "ωB97M-V": 0.389, "Hartree–Fock": 0.39, "MP2": 0.389, "CCSD(T)": 0.389}, {"member": "Ir", "r²SCAN": 0.391, "LDA": 0.391, "PBE0": 0.391, "ωB97M-V": 0.391, "Hartree–Fock": 0.392, "MP2": 0.391, "CCSD(T)": 0.391}, {"member": "Pt", "r²SCAN": 0.394, "LDA": 0.393, "PBE0": 0.394, "ωB97M-V": 0.394, "Hartree–Fock": 0.394, "MP2": 0.393, "CCSD(T)": 0.393}, {"member": "Au", "r²SCAN": 0.397, "LDA": 0.396, "PBE0": 0.397, "ωB97M-V": 0.397, "Hartree–Fock": 0.397, "MP2": 0.397, "CCSD(T)": 0.397}, {"member": "Hg", "r²SCAN": 0.4, "LDA": 0.4, "PBE0": 0.4, "ωB97M-V": 0.4, "Hartree–Fock": 0.401, "MP2": 0.401, "CCSD(T)": 0.401}, {"member": "Tl", "r²SCAN": 0.403, "LDA": 0.403, "PBE0": 0.403, "ωB97M-V": 0.403, "Hartree–Fock": 0.404, "MP2": 0.404, "CCSD(T)": 0.404}, {"member": "Pb", "r²SCAN": 0.406, "LDA": 0.406, "PBE0": 0.406, "ωB97M-V": 0.407, "Hartree–Fock": 0.407, "MP2": 0.407, "CCSD(T)": 0.407}, {"member": "Bi", "r²SCAN": 0.41, "LDA": 0.41, "PBE0": 0.41, "ωB97M-V": 0.41, "Hartree–Fock": 0.411, "MP2": 0.411, "CCSD(T)": 0.411}], "agreement": {"margin": 0.005, "all methods but Hartree–Fock": {"on_each_member's_sign": {"agree": 69, "disagree": 0}, "on_each_pair's_order": {"agree": 2219, "disagree": 0, "too_close_to_tell": 127}}, "all methods": {"on_each_member's_sign": {"agree": 69, "disagree": 0}, "on_each_pair's_order": {"agree": 2218, "disagree": 0, "too_close_to_tell": 128}}, "LDA against r²SCAN": {"on_each_member's_sign": {"agree": 69, "disagree": 0}, "on_each_pair's_order": {"agree": 2222, "disagree": 0, "too_close_to_tell": 124}, "mean_difference": -0.000493, "mean_absolute_difference_as_percent_of_the_mean_size": 0.2, "mean_absolute_difference_in_changes_between_members_as_percent_of_their_mean_size": 0.6}, "PBE0 against r²SCAN": {"on_each_member's_sign": {"agree": 69, "disagree": 0}, "on_each_pair's_order": {"agree": 2228, "disagree": 0, "too_close_to_tell": 118}, "mean_difference": 0.0, "mean_absolute_difference_as_percent_of_the_mean_size": 0.0, "mean_absolute_difference_in_changes_between_members_as_percent_of_their_mean_size": 0.1}, "ωB97M-V against r²SCAN": {"on_each_member's_sign": {"agree": 69, "disagree": 0}, "on_each_pair's_order": {"agree": 2226, "disagree": 0, "too_close_to_tell": 120}, "mean_difference": 0.00013, "mean_absolute_difference_as_percent_of_the_mean_size": 0.0, "mean_absolute_difference_in_changes_between_members_as_percent_of_their_mean_size": 0.3}, "MP2 against r²SCAN": {"on_each_member's_sign": {"agree": 69, "disagree": 0}, "on_each_pair's_order": {"agree": 2225, "disagree": 0, "too_close_to_tell": 121}, "mean_difference": 0.000116, "mean_absolute_difference_as_percent_of_the_mean_size": 0.1, "mean_absolute_difference_in_changes_between_members_as_percent_of_their_mean_size": 0.4}, "CCSD(T) against r²SCAN": {"on_each_member's_sign": {"agree": 69, "disagree": 0}, "on_each_pair's_order": {"agree": 2225, "disagree": 0, "too_close_to_tell": 121}, "mean_difference": 0.000116, "mean_absolute_difference_as_percent_of_the_mean_size": 0.1, "mean_absolute_difference_in_changes_between_members_as_percent_of_their_mean_size": 0.5}, "Hartree–Fock against r²SCAN": {"on_each_member's_sign": {"agree": 69, "disagree": 0}, "on_each_pair's_order": {"agree": 2222, "disagree": 0, "too_close_to_tell": 124}, "mean_difference": 0.000536, "mean_absolute_difference_as_percent_of_the_mean_size": 0.2, "mean_absolute_difference_in_changes_between_members_as_percent_of_their_mean_size": 0.7}}}]}